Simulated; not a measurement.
{"formula": "K4Er3ScO8", "space_group": "R-3m", "property": "point defect", "of": {"defect": "N on O's site", "site": ["O", "18h", 0.1617, 0.8383, 0.5607]}, "method": {"name": "DD-RSH-CAM supercell at one k-point, with the atoms held where r²SCAN left them after a search in PBEsol, and corrected for its size", "program": "VASP 6.6.1, with our DFT code for the band gap and the permittivities, and pydefect 0.10.1 for the correction", "known_error": "Four deep acceptors' levels were 0.4 to 1.2 eV deeper than measured."}, "notes": ["VASP then ran DD-RSH-CAM on five of the defect's structures and on the perfect cell, with the atoms held. Those are the states that were stable in r²SCAN or might become so, and the hybrid hasn't tested any other charge. The valence-band top is the perfect cell's highest level, moved by r²SCAN's step from its k-point to the true top, and the gap of 7.3 eV is DD-RSH-CAM's by our DFT code. The 4f electrons of Er are held in the core, so any band edge, level or trapping that they would bring is left out. DD-RSH-CAM's share of exact exchange falls from 100% at short range to 29% at long range, which is the inverse of the crystal's electronic permittivity, and is half way between at 0.3 Å.", "In our tests on nine oxides of Zn, Cd or main-group metals, DD-RSH-CAM's gap was always wider than the measured one, by 0.7 eV on average. So this gap may be too wide, and levels may lie nearer one edge or both than is given.", "The remaining notes are on the crystal's structure and ground state.", "Er is calculated as trivalent, with its 4f electrons held in the core, so their moment and levels are left out. Its PAW file is pslibrary's, regenerated with an added f projector that was set by agreement with VASP.", "The gap in r²SCAN is usually too narrow, but the 4f levels that are left out, above all Pr's and Tb's, can really lie inside a wide gap, and make the real one narrower still."], "caution": "Some of these results are doubtful; see the notes after them.", "values": {"host_band_gap_eV": 7.31, "stable_charges": [3, 1, 0, -1], "further_charges_may_be_stable": true, "transition_levels": [{"charges": "+3/+1", "above_valence_band_eV": 2.29, "below_conduction_band_eV": 5.02}, {"charges": "+1/0", "above_valence_band_eV": 2.77, "below_conduction_band_eV": 4.53}, {"charges": "0/-1", "above_valence_band_eV": 3.84, "below_conduction_band_eV": 3.47}]}, "structure": {"cell": {"a": 6.724, "c": 18.493}, "sites": [["K", "3a", 0, 0, 0], ["K", "9e", 0.5, 0, 0], ["Er", "9d", 0.5, 0, 0.5], ["Sc", "3b", 0, 0, 0.5], ["O", "6c", 0, 0, 0.2285], ["O", "18h", 0.1617, 0.8383, 0.5607]], "relaxed_in": "r²SCAN", "starting_structure": "a calculated one from the Alexandria database"}, "ground_state": {"method": "r²SCAN", "program": "our DFT code", "energy_above_hull_meV_per_atom": 11, "magnetic_order_without_4f_moments": "none"}, "notes_on_the_results": {"notes": ["Charges from +3 to −1 were calculated, in a supercell of 64 atoms whose images lie 9.9 Å apart. There, at one mean-value k-point, away from Γ, VASP relaxed 21 defect structures with PBEsol, and then, with r²SCAN, the best at each charge that the defect held. A relaxation stops, often at its first step in the second functional, once it is predicted to gain under 4 meV more in the first or 8 meV in the second, and that gain is counted. One that runs out of steps may have up to 50 meV left. The size correction (after Kumagai and Oba) uses a static permittivity of 8.7 to 18.5 by axis. Of two sites it is on the one that is lowest at a charge of −1, by 0.19 eV in PBEsol. Its other charges were started only there, and on another site its levels may differ.", "As the Fermi level rises through the gap, the defect's charge goes from +3 to +1, then 0, then −1. (+3/+1) lies 2.29 eV above the valence-band top and 5.02 eV below the conduction-band bottom. It takes more than one electron at once (negative U), and there the charge +2 lies 1.49 eV higher. (+1/0) lies 2.77 eV above the valence-band top and 4.53 eV below the conduction-band bottom. (0/−1) lies 3.84 eV above the valence-band top and 3.47 eV below the conduction-band bottom.", "Counting from the valence-band top, the study from r²SCAN's energies, in HSE06's gap of 5.5 eV, has (+3/+1) at 0.99 eV; (+1/0) at 1.41 eV; (0/−1) at 2.36 eV. That puts (+3/+1) 4.51 eV, (+1/0) 4.08 eV and (0/−1) 3.14 eV below HSE06's conduction-band bottom.", "At a charge of −1, it has 1 Sc at 2.06 Å, 2 Er at 2.23 Å and 3 K at 2.74 to 2.81 Å, where O had 1 Sc at 2.19 Å, 2 Er at 2.27 Å and 3 K at 2.74 to 2.80 Å. At a charge of 0, with one unpaired electron and 74% of the atoms' spin on one N, it has 1 Sc at 2.25 Å, 2 Er at 2.34 Å and 3 K at 2.73 to 2.81 Å, where O had 1 Sc at 2.19 Å, 2 Er at 2.27 Å and 3 K at 2.74 to 2.80 Å. At a charge of +1, with two unpaired electrons and 76% of the atoms' spin on one N, it has 1 Sc at 2.29 Å, 2 Er at 2.47 Å and 3 K at 2.74 to 2.89 Å, where O had 1 Sc at 2.19 Å, 2 Er at 2.27 Å and 3 K at 2.74 to 2.80 Å. At a charge of +3, it has 2 O at 1.49 Å, 1 Sc at 2.04 Å and 2 Er at 2.42 to 2.46 Å, where O had 1 Sc at 2.19 Å, 2 Er at 2.27 Å and 3 K at 2.74 to 2.80 Å (of which 3 K are now 3.71 to 4.09 Å away), and lies 1.4 Å off the site.", "At a charge of +3, DD-RSH-CAM leaves a force of 0.9 eV/Å, net of any in the perfect cell, on an atom, so that state might gain up to some tenths of an eV by relaxing.", "No charge more positive than +3 was calculated, though it may reach one, so a level may be missing. Each charge's spin was chosen at a k-point that splits degenerate levels, and in PBEsol unless another came close there, so a higher one may be the true one. Only the nearest neighbours are listed, so longer bonds may be left out."]}, "run_times": {"this_property": ["Our DFT code, r²SCAN DFPT permittivity and Born charges with their ground state (16 atoms, 50 k-points, 72-point k-mesh for the field's response in a reduced basis): 2.5 min on 16 vCPUs (Intel Xeon).", "Our DFT code, RPA@r²SCAN dielectric matrix at one q-point with its ground state (16 atoms, 4 k-points, 1,007 empty bands, 150 eV screening cutoff): 19 s on 16 vCPUs (Intel Xeon).", "Our DFT code, DD-RSH-CAM single point (16 atoms, 25 k-points): 25 s on 16 vCPUs (Intel Xeon).", "Our DFT code, DD-RSH-CAM's screened stand-in single point with band energies (16 atoms, 25 k-points, bands at 1 k-point): 61 s on 16 vCPUs (Intel Xeon).", "Our DFT code, r²SCAN single point (16 atoms, 50 k-points): 3 s on 4 vCPUs (AMD EPYC).", "Our DFT code, HSE06 single point with band energies (16 atoms, 25 k-points, bands at 1 k-point): 52 s on 16 vCPUs (Intel Xeon).", "Our DFT code, r²SCAN single point with band energies (16 atoms, 108 k-points, bands at 4 k-points): 19 s on 4 vCPUs (Intel Xeon).", "Our DFT code, r²SCAN DFPT Γ-point phonons, permittivity and Born charges with their ground state (16 atoms, 50 k-points, 72-point k-mesh for the field's response in a reduced basis): 8.0 min on 16 vCPUs (Intel Xeon).", "pydefect, finite-size charge corrections, 26 runs: 2 to 3 s each on 4 vCPUs (AMD EPYC), summing to 69 s.", "Its runs, timed or not, include those on the perfect crystal, and the semilocal search for the defect's structures."]}}